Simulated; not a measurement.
{"formula": "WCr2", "space_group": "Fd-3m", "property": "relaxed structure and formation energy", "method": {"name": "r²SCAN", "program": "dft", "known_error": "On alloys and other crystals with few anions or none in our tests, it missed measured formation enthalpies by 0.05 eV per atom and volumes by 1.5% on average. Its competing phases and elements may have used any of our builds. Put on one zero, their energies agreed within 0.13 meV per atom in nine of ten, but about one magnetic run in fifty ended in another state."}, "notes": ["A learned potential took the relaxation's first steps, and DFT finished it. No distortion of lower symmetry was looked for, except any that an order of spins or orbitals brings, so the crystal may be unstable against one.", "The values with spin–orbit coupling rest on a further run, with no atom moved. All the others leave it out.", "The hull is built from a list of measured and predicted phases of these elements, in the same method. Most of those were relaxed by a learned potential and then loosely by DFT, which in a few left the potential's cell as it was.", "In our tests the cohesive energies of 22 transition metals missed by 0.4 eV per atom on average, and a compound carries its elements' errors in proportion.", "The states at the Fermi level are averaged over about 0.1 eV.", "The formation energy is relative to bcc W and antiferromagnetic bcc Cr.", "Our list of phases has no other structure of this formula, so none was compared.", "r²SCAN puts the magnetic metals Cr, Fe and Co too low in energy beside many of their compounds, so one that has been made can seem unstable, most of all where that element is among its competing phases. In our tests, the formation energies of CoSb, Co₂P, Zr₂Co, HfCo₂, FeGe, FeSi and Cr₃Si lay about 0.1 to 0.2 eV per atom above measured ones, but those of Pt's alloys with Cr or Fe (CrPt₃, FePt, FePt₃ and Fe₃Pt) lay about as far below."], "values": {"formation_energy_eV_per_atom": 0.268, "energy_above_hull_meV_per_atom": 268, "cohesive_energy_eV_per_atom": 4.71, "band_gap_eV": 0.0, "states_at_fermi_level_per_eV_per_atom": 1.34, "unenhanced_sommerfeld_coefficient_mJ_per_K2_per_mol_of_atoms": 3.16, "density_g_per_cm3": 12.35, "volume_Å3_per_atom": 12.9, "magnetic_order": "none", "formation_energy_with_spin_orbit_eV_per_atom": 0.265, "band_gap_with_spin_orbit_eV": 0.0, "states_at_fermi_level_with_spin_orbit_per_eV_per_atom": 1.27, "dimensions_of_bonding": 3, "is_polar": false, "nearest_neighbours_Å": {"Cr–Cr": 2.39, "W–Cr": 2.8}, "neighbours": {"W": "12 Cr at 2.80 Å and 4 W at 2.93 Å", "Cr": "6 Cr at 2.39 Å and 6 W at 2.80 Å [icosahedron]"}, "lowest_mixture_of_other_formulas": [{"formula": "Cr", "share_of_atoms": 0.667}, {"formula": "W", "share_of_atoms": 0.333}], "energy_above_that_mixture_meV_per_atom": 268}, "structure": {"origin_choice": 2, "cell": {"a": 6.765}, "sites": [["W", "8a", 0.125, 0.125, 0.125], ["Cr", "16d", 0.5, 0.5, 0.5]], "relaxed_in": "r²SCAN", "before_relaxation": {"source": "a calculated one from the Open Quantum Materials Database", "space_group": "Fd-3m", "origin_choice": 2, "cell": {"a": 6.779}, "sites": [["W", "8a", 0.125, 0.125, 0.125], ["Cr", "16d", 0.5, 0.5, 0.5]]}}, "notes_on_the_results": {"notes": ["The relaxed crystal is itself among the listed phases, one from OQMD.", "No lower state came from starting with parallel or opposed spins."]}, "run_times": {"relaxation_and_ground_state": ["The learned potential PET-OMat, first guess at the structure, which DFT may not use (6 atoms): 7 s on 4 vCPUs (Intel Xeon).", "r²SCAN single point, 17 runs: from 3 s (6 atoms, 8×8×8 k-mesh, light settings) to 55 s (12 atoms, 216 k-points, spin-polarised, light settings) on 4 vCPUs, summing to 4.0 min.", "r²SCAN relaxation, 3 runs (6 atoms): from 11 s (432 k-points, spin-polarised, 6 steps) to 15 s (8×8×8 k-mesh, 5 steps) on 4 vCPUs (Intel Xeon), summing to 39 s.", "r²SCAN single point (12 atoms, 256 k-points, spin-polarised, light settings): 1.8 min on 4 vCPUs (Intel Xeon 6975P-C).", "r²SCAN single point with band energies (6 atoms, 8×8×8 k-mesh, bands at 108 k-points): 10 s on 4 vCPUs (Intel Xeon Platinum 8488C).", "r²SCAN single point with density of states (6 atoms, 6×6×6 k-mesh, 12×12×12 k-mesh for the density of states): 7 s on 4 vCPUs (Intel Xeon Platinum 8488C).", "r²SCAN+SOC single point with density of states (6 atoms, 6×6×6 k-mesh, 12×12×12 k-mesh for the density of states): 15 s on 4 vCPUs (Intel Xeon 6975P-C).", "Together these used 29 vCPU-minutes."]}}